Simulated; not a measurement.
{"formula": "Cs3LiMg2Br8", "space_group": "P-3m1", "property": "refractive index and optical absorption", "method": {"name": "r²SCAN+rVV10 by independent particles, moved to HSE06's gap, without excitons, local fields, phonons or spin–orbit coupling", "program": "dft", "known_error": "In our tests on 54 crystals with direct gaps over 1.2 eV, it missed the refractive index measured below the gap by 3% on average, while Abbe numbers were about a quarter too high, and absorption near the edge was often only half the measured."}, "notes": ["The onsets rest on HSE06's gap, which is too narrow in such halides, and leave out excitons, which lower a real edge and so take back part of that error. In our tests on five, that gap lay from 1.5 eV under the measured edge of absorption to 0.3 above it.", "The remaining notes are on the crystal's structure and ground state.", "The gap of a halide in r²SCAN+rVV10 is typically 25 to 35% too narrow, by our tests."], "caution": "Some of these results are doubtful; see the notes after them.", "values": {"refractive_index_at_long_wavelengths": 1.7, "electronic_permittivity": 2.88, "refractive_index_at_589_nm": 1.72, "refractive_index_at_589_nm_by_polarisation": {"across c": 1.72, "along c": 1.74}, "birefringence_at_long_wavelengths": 0.018, "birefringence_at_589_nm": 0.019, "abbe_number": 38, "onset_of_direct_absorption_at_1_per_μm_eV": 5.62, "onset_above_band_gap_eV": 0.1, "onset_of_direct_absorption_at_10_per_μm_eV": 6.53, "direct_absorption_at_589_nm_per_μm": 0, "efficiency_of_an_ideal_solar_cell_0.5_μm_thick_by_direct_absorption_percent": 0.0}, "structure": {"cell": {"a": 7.584, "c": 9.892}, "sites": [["Cs", "1a", 0, 0, 0], ["Cs", "2d", "1/3", "2/3", 0.3751], ["Li", "1b", 0, 0, 0.5], ["Mg", "2d", "1/3", "2/3", 0.7824], ["Br", "2d", "1/3", "2/3", 0.0281], ["Br", "6i", 0.1612, 0.8388, 0.6764]], "relaxed_in": "r²SCAN+rVV10", "starting_structure": "a calculated one from the Alexandria database"}, "ground_state": {"method": "r²SCAN+rVV10", "program": "dft", "energy_above_hull_meV_per_atom": 51, "magnetic_order": "none"}, "notes_on_the_results": {"notes": ["Every transition is moved up by 0.56 eV, which makes the least direct gap 5.52 eV, as in HSE06. That is also its band gap.", "The transition across r²SCAN+rVV10's least direct gap, at Γ, is forbidden or nearly so: its Kane energy 2|p|²/m is under 0.01 eV. The first transition at that point whose mean Kane energy is 1 eV or more lies 0.07 eV higher.", "Some polarisation reaches 1 per μm at 5.61 eV, and at 6.02 eV all of them do, a spread of 0.42 eV. By axis, it is first reached at 5.61 eV across c and 6.02 eV along c.", "Up to 13 eV, the mean ε₂, smoothed by 0.1 eV, has peaks of 4.2 at 8.4 eV and 4.1 at 9.4 eV.", "Spin–orbit coupling, which is left out, narrows the band gap by 0.09 eV, and may move the onsets by as much."]}, "run_times": {"this_property": ["HSE06 single point with band energies (14 atoms, 18 k-points, bands at 2 k-points): 34 s on 16 vCPUs (Intel Xeon).", "r²SCAN+rVV10 single point with independent-particle optics (14 atoms, 36 k-points, 137 bands, k·p interpolation between the k-points): 84 s on 4 vCPUs (Intel Xeon).", "r²SCAN+rVV10 single point with independent-particle optics (14 atoms, 36 k-points, 1 k-point for the optics, 45 empty bands): 52 s on 4 vCPUs (Intel Xeon).", "Together these used 18 vCPU-minutes."]}}